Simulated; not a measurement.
{"formula": "AuBe", "space_group": "P2_13", "property": "surface energy and work function", "of": {"face": "(1 1 0)", "terminations": ["AuBe, with Au at 0.63 Å beneath it as cut", "Be, with Be at 0.38 Å beneath it as cut"]}, "method": {"name": "r²SCAN on a slab", "program": "dft", "known_error": "In our r²SCAN tests, work functions were 0.2 eV too low on average and up to 0.7 (37 faces of 16 crystals), and five elements' mean surface energies within 21% of measurement; compounds' are untested."}, "notes": ["The surface stress is rough: in our test on one face of a metal, it went from 0.8 to 1.9 N/m with the mesh and the thickness.", "The cut breaks 35.4 Au–Be (2.50 to 2.51 Å) and 12.9 Au–Au (2.90 Å) bonds per nm², for the two new faces together.", "The slab's two sides differ, so its energy and stress are their means, and any pair of numbers is in the order of the terminations.", "The slab is bare and stoichiometric. A learned potential (PET-OMat) chose its cut and starting positions, from which r²SCAN relaxed it, with its middle held. A reconstruction may have been missed, and no other thickness was tried.", "The values leave out spin–orbit coupling."], "caution": "The crystal's structure or ground state is in some doubt; see the notes after the results.", "values": {"mean_surface_energy_J_per_m2": 1.33, "work_function_eV": [4.79, 4.64], "mean_tensile_surface_stress_averaged_over_directions_N_per_m": 0.9, "outer_atoms_move_out_from_slab_middle_A": [{"Au": -0.2, "Be": -0.48}, {"Be": -0.48}]}, "structure": {"cell": {"a": 4.687}, "sites": [["Au", "4a", 0.0956, 0.0956, 0.0956], ["Be", "4a", 0.4039, 0.4039, 0.4039]], "relaxed_in": "r²SCAN", "starting_structure": "a measured one from the Crystallography Open Database", "slab": {"atoms": 32, "thickness_A": 13.3, "surface_cell": {"a": 4.69, "b": 6.63, "gamma": 90.0}}}, "ground_state": {"method": "r²SCAN", "program": "dft", "energy_above_hull_meV_per_atom": 0, "magnetic_order": "none"}, "notes_on_the_results": {"notes": ["Another cut of this face gives 1.36 J/m², as the mean of its two sides.", "Another cut of this face gives 1.39 J/m².", "The remaining notes are on the crystal's structure and ground state.", "Learned potentials relaxed some other structures of this formula and put them higher, and DFT didn't calculate them, so one may still be lower."]}, "run_times": {"this_property": ["The learned potential PET-OMat, first guess at the structure, which DFT may not use (8 atoms): 9 s on 4 vCPUs (AMD EPYC).", "The learned potential PET-OMat, screening and relaxations of candidate slabs, 3 runs (at most 112 atoms): from 52 s (1 face) to 3.5 min (8 faces) on 16 vCPUs, summing to 5.3 min.", "r²SCAN relaxation in a fixed cell, 6 runs (cell with vacuum): from 25 s (32 atoms, 36 k-points, 5 steps) to 2.3 min (64 atoms, 24 k-points, 5 steps) on 16 vCPUs (AMD EPYC), summing to 7.4 min.", "r²SCAN single point, 8 runs: from 23 s (32 atoms, 81 k-points, cell with vacuum) to 2.7 min (64 atoms, 45 k-points, cell with vacuum) on 16 vCPUs (AMD EPYC), summing to 10 min.", "r²SCAN single point, 3 runs (8 atoms): from 40 s (2,016 k-points) to 86 s (1,944 k-points) on 4 vCPUs (AMD EPYC), summing to 3.2 min.", "Together these used 6.4 vCPU-hours.", "These runs were for 6 cuts of its faces together."]}}